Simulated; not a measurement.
{"formula": "CuAlCl4", "space_group": "P-42c", "property": "dielectric response", "method": {"name": "r²SCAN perturbation theory, at 0 K", "program": "dft", "known_error": "In our tests against measurements, in r²SCAN, electronic permittivities under 5, in transition metals' compounds, were typically 10% off (4 crystals), and static ones under 20 were 4% off (85, mostly measured at room temperature)."}, "notes": ["Our six compounds of Cu had electronic permittivities 15 to 38% too high.", "The indices and the reflectance, at normal incidence, hold well below the gap and above the vibrations, and the polarisability is by Clausius and Mossotti's relation. A single permittivity is a mean over directions, and the single index and the reflectance follow from the mean electronic permittivity. The principal indices are listed lowest first, and the birefringence is their spread.", "Tensors have x along a and y in the plane of a and b, and a Born tensor is that of the atom at its site's listed position, with a row for each direction of the field.", "The listed frequencies are harmonic, at Γ and transverse, with each degenerate set given once. Stability away from Γ wasn't calculated.", "The static permittivity is for a cell that keeps its shape, so it leaves out any part from a piezoelectric strain.", "The remaining notes are on the crystal's structure and ground state.", "r²SCAN puts Cu's and Ag's filled d levels too high, so such a compound's gap is typically 1 to 2 eV too narrow, and can close."], "values": {"static_permittivity": 4.51, "electronic_permittivity": 2.91, "ionic_permittivity": 1.6, "refractive_index": 1.71, "principal_refractive_indices": [1.693, 1.693, 1.732], "birefringence": 0.039, "reflectance_below_the_gap": 0.068, "electronic_polarisability_Å3_per_formula_unit": 13.7, "static_permittivity_tensor": [[4.09, 0, 0], [0, 4.09, 0], [0, 0, 5.36]], "electronic_permittivity_tensor": [[2.87, 0, 0], [0, 2.87, 0], [0, 0, 3.0]], "born_charges_e": [{"site": "Cu", "mean": 0.9, "tensor": [[0.86, 0.06, 0], [-0.06, 0.86, 0], [0, 0, 0.97]]}, {"site": "Al", "mean": 2.56, "tensor": [[2.91, 0, 0], [0, 1.94, 0], [0, 0, 2.83]]}, {"site": "Cl", "mean": -0.86, "tensor": [[-0.65, 0.13, 0.13], [0.22, -0.99, -0.46], [0.23, -0.47, -0.95]]}], "infrared_active_frequencies_cm-1": [52, 60, 61, 66, 89, 165, 169, 185, 187, 228, 466, 473, 483], "permittivity_that_each_adds": [0.06, 0.43, 0.19, 0.0, 0.01, 0.07, 0.06, 0.1, 0.11, 0.08, 0.2, 0.26, 0.02], "other_optical_frequencies_cm-1": [74, 82, 128, 131, 162, 200, 215, 219, 339, 345, 511], "highest_polar_longitudinal_frequency_cm-1": 511}, "structure": {"cell": {"a": 5.432, "c": 10.016}, "sites": [["Cu", "2e", 0, 0, 0], ["Al", "2b", 0.5, 0, 0.25], ["Cl", "8n", 0.2329, 0.2711, 0.6278]], "relaxed_in": "r²SCAN", "starting_structure": "a calculated one from the Materials Project"}, "ground_state": {"method": "r²SCAN", "program": "dft", "energy_above_hull_meV_per_atom": 0, "magnetic_order": "none"}, "notes_on_the_results": {"notes": ["Of the 1.60 that the ions add to the mean permittivity, 0.43 comes from the vibration at 60 cm⁻¹ (kinetic energy 50% Cu and 49% Cl), 0.26 from that at 473 cm⁻¹ (64% Al and 36% Cl) and 0.20 from that at 466 cm⁻¹ (65% Al and 35% Cl). The polar vibrations' mean frequency, weighted by what each adds and taken over inverse squares, is 90 cm⁻¹. That leaves out those under 60 cm⁻¹, which together add only 0.06.", "The lowest optical vibration's kinetic energy is 64% Cu and 33% Cl, and the highest one's 66% Al and 34% Cl."]}, "run_times": {"this_property": ["r²SCAN DFPT Γ-point phonons, permittivity and Born charges with their ground state (12 atoms, 36 k-points, further k-points of its own for the field's response): 62 s on 4 vCPUs (Intel Xeon 6975P-C)."]}}